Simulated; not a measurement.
{"formula": "SrAu6In4", "space_group": "P-6", "property": "surface energy and work function", "of": {"face": "(1 1 -2 0)", "terminations": ["half a plane of In, with In at 0.55 Å and Au at 1.01 Å beneath it as cut", "half a plane of In, with SrIn at 0.67 Å beneath it as cut"]}, "method": {"name": "r²SCAN on a slab", "program": "dft", "known_error": "In our r²SCAN tests, work functions were 0.2 eV too low on average and up to 0.7 (37 faces of 16 crystals), and five elements' mean surface energies within 21% of measurement; compounds' are untested."}, "notes": ["The surface stress is rough: in our test on one face of a metal, it went from 0.8 to 1.9 N/m with the mesh and the thickness.", "The cut leaves half of one plane on each side, and a face that ends in a whole plane can have very different values.", "The cut breaks 17.1 Au–In (2.67 to 3.08 Å), 4.9 Sr–Au (3.39 to 3.54 Å), 4.9 Sr–In (3.63 Å), 3.2 Au–Au (2.95 Å) and 3.2 In–In (3.32 Å) bonds per nm², for the two new faces together.", "The slab's two sides differ, so its energy and stress are their means, and any pair of numbers is in the order of the terminations.", "The slab is bare and stoichiometric. A learned potential (PET-OMat) chose its cut and starting positions, from which r²SCAN relaxed it, with its middle held. A reconstruction may have been missed, and no other thickness was tried.", "The values leave out spin–orbit coupling."], "structure": {"cell": {"a": 7.885, "c": 4.509}, "sites": [["Sr", "1a", 0, 0, 0], ["Au", "3j", 0.4711, 0.1013, 0], ["Au", "3k", 0.1292, 0.3914, 0.5], ["In", "1c", "1/3", "2/3", 0], ["In", "3k", 0.404, 0.2871, 0.5]], "relaxed_in": "r²SCAN", "starting_structure": "a calculated one from the Alexandria database", "slab": {"atoms": 66, "thickness_A": 11.8, "surface_cell": {"a": 4.51, "b": 27.32, "gamma": 90.0}}}, "values": {"mean_surface_energy_J_per_m2": 0.69, "work_function_eV": [4.24, 3.63], "mean_tensile_surface_stress_averaged_over_directions_N_per_m": 0.7, "outer_atoms_move_out_from_slab_middle_A": [{"In": -0.08}, {"In": 0.0}]}, "ground_state": {"method": "r²SCAN", "program": "dft", "energy_above_hull_meV_per_atom": 34, "magnetic_order": "none"}, "notes_on_the_results": {"notes": ["Another cut of this face gives 0.68 J/m², as the mean of its two sides."]}, "run_times": {"this_property": ["The learned potential PET-OMat, first guess at the structure, which DFT may not use (11 atoms): 11 s on 4 vCPUs (AMD EPYC).", "The learned potential PET-OMat, screening and relaxations of candidate slabs, 3 runs (at most 112 atoms): from 77 s (1 face) to 3.8 min (14 faces) on 16 vCPUs, summing to 6.7 min.", "r²SCAN relaxation in a fixed cell, 5 runs (cell with vacuum): from 74 s (33 atoms, 25 k-points, 5 steps) to 8.9 min (66 atoms, 16 k-points, 6 steps) on 16 vCPUs (Intel Xeon), summing to 17 min.", "r²SCAN single point, 10 runs: from 24 s (11 atoms, 735 k-points) to 6.8 min (66 atoms, 24 k-points, cell with vacuum) on 16 vCPUs (Intel Xeon), summing to 21 min.", "Together these used 12 vCPU-hours.", "These runs were for 5 cuts of its faces together."]}}